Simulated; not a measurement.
{"formula": "La2MnPt6B", "space_group": "R-3m", "property": "electric field gradients and quadrupole couplings", "method": {"name": "r²SCAN", "program": "dft", "known_error": "These runs use the DFT code's usual PAW data, as the ground state did."}, "notes": ["The gradients are for atoms at rest. Vzz is the tensor's principal value of largest size. A coupling is the size of eQVzz/h, for the isotope's tabulated quadrupole moment Q (Stone, IAEA, INDC(NDS)-0833, 2021).", "Spin–orbit coupling is left out, which can move the gradients at and beside Pt. In our tests it moved some heavy elements' by next to nothing, and Bi's in Bi₂Se₃ by over half.", "We haven't compared a gradient at Pt with measurement, so the known error doesn't cover it.", "The gradients are those of the magnetic state, whose order, uneven filling of the orbitals or slight distortion can give a site a gradient or an asymmetry that the structure's symmetry forbids. Where it makes a site's atoms differ, the largest is given. An NQR line leaves out the hyperfine field of that order, which would split it.", "The remaining notes are on the crystal's structure and ground state.", "r²SCAN can give a metal moments that are too large, or that the real one lacks, and can choose the wrong order."], "caution": "Some of these results are doubtful; see the notes after them.", "structure": {"cell": {"a": 5.735, "c": 19.645}, "sites": [["La", "6c", 0, 0, 0.2836], ["Mn", "3a", 0, 0, 0], ["Pt", "18h", 0.1601, 0.8399, 0.1044], ["B", "3b", 0, 0, 0.5]], "relaxed_in": "r²SCAN", "starting_structure": "a calculated one from the Alexandria database"}, "values": {"sites": {"La": {"Vzz_1e21_V_per_m2": 5.12, "asymmetry": 0.0, "isotope": "139La", "quadrupole_coupling_size_MHz": 25.5, "highest_NQR_line_MHz": 5.46}, "Mn": {"Vzz_1e21_V_per_m2": -9.46, "asymmetry": 0.0, "isotope": "55Mn", "quadrupole_coupling_size_MHz": 75.5, "highest_NQR_line_MHz": 22.7}, "Pt": {"Vzz_1e21_V_per_m2": -23.6, "asymmetry": 0.27, "Vzz_axis": "at 16° to its shortest bond (to B)"}, "B": {"Vzz_1e21_V_per_m2": -0.14, "asymmetry": 0.0, "isotope": "11B", "quadrupole_coupling_size_MHz": 0.136, "highest_NQR_line_MHz": 0.068}}}, "ground_state": {"method": "r²SCAN", "program": "dft", "energy_above_hull_meV_per_atom": 70, "magnetic_order": "antiferromagnetic"}, "notes_on_the_results": {"notes": ["By Löwdin's projections in the DFT code, Pt's d orbitals hold 8.96 electrons, and dxy + dx²−y² − (dxz + dyz)/2 − dz² is +0.21, with z along the axis of Vzz. These counts move charge from anions to cations, so they compare only between sites with like neighbours, and to about 0.03 electron. A positive imbalance makes Vzz more positive, but uneven p orbitals, which aren't counted, often outweigh it.", "The gradient at Pt is what is left of large parts that cancel.", "At La, Mn and B, a coarser mesh of k-points may change the gradient by up to a quarter, or by 0.04 × 10²¹ V/m² where it is small."]}, "run_times": {"this_property": ["r²SCAN single point with electric field gradients (20 atoms, 578 k-points, spin-polarised): 2.1 min on 16 vCPUs (Intel Xeon).", "r²SCAN single point with electric field gradients on a coarser k-mesh as a check (20 atoms, 338 k-points, spin-polarised): 97 s on 16 vCPUs (Intel Xeon).", "r²SCAN single point (20 atoms, 338 k-points, spin-polarised): 2.1 min on 16 vCPUs (AMD EPYC).", "Together these used 94 vCPU-minutes."]}}